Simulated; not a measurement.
{"formula": "KZn2(BO3)Br2", "space_group": "R32", "property": "Seebeck coefficient against doping and temperature", "of": {"carriers": "holes"}, "method": {"name": "Boltzmann equation at a constant relaxation time, on r²SCAN's bands with spin–orbit coupling", "program": "The DFT code and BoltzTraP2 26.3.1", "known_error": "In our only tests with gaps over 1 eV in r²SCAN, on three oxides and TiCoSb, whose gaps reach 2.2 eV, it fell short of all 14 measured coefficients, typically by a third. Our checks add no k-points between the lines that a note describes, so a value can occasionally be off by several times what they show, above all where many bands cross near an edge, as in a supercell."}, "notes": ["Each mass is that of one parabolic band with as many holes and the same conductivity or Seebeck coefficient.", "While one sign of carrier conducts, the coefficient depends on how the relaxation time changes with energy, and not on its length. The second set of values has scattering in proportion to the density of states, which in doped crystals missed measurements by more, nearly always falling short, and sometimes had the wrong sign.", "The highest power factor is sought among the dopings of 10¹⁷ to 10²¹ per cm³ that give the coefficient the carriers' own sign, and leave the Fermi level within 0.5 eV of the gap.", "Doping only moves the Fermi level in the static crystal's bands, which is crude at 10²¹ per cm³. Phonon drag and polarons are left out, and whether the crystal can be so doped or so heated isn't calculated.", "The remaining notes are on the crystal's structure and ground state.", "The gap in r²SCAN is typically 20 to 30% too narrow, by our tests."], "caution": "Some of these results are doubtful; see the notes after them.", "values": {"net_doping_per_cm3": [1e+18, 1e+19, 1e+20, 1e+21], "seebeck_coefficient_microvolt_per_K": {"300 K": [676, 478, 280, 95], "600 K": [740, 542, 344, 149], "900 K": [780, 582, 383, 187]}, "seebeck_coefficient_with_scattering_by_density_of_states_microvolt_per_K": {"300 K": [654, 455, 256, 58], "600 K": [705, 507, 308, 107], "900 K": [743, 544, 346, 146]}, "seebeck_coefficient_by_axis_microvolt_per_K": {"a": {"300 K": [675, 477, 279, 92], "600 K": [734, 536, 338, 140], "900 K": [768, 570, 372, 173]}, "c": {"300 K": [null, null, null, 258], "600 K": [928, 729, 530, 320], "900 K": [933, 735, 536, 331]}}, "conductivity_over_relaxation_time_1e18_per_ohm_m_s": {"300 K": [0.011, 0.11, 1.1, 9.7], "600 K": [0.0082, 0.082, 0.81, 6.9], "900 K": [0.0056, 0.056, 0.55, 4.8]}, "conductivity_over_relaxation_time_by_axis_1e18_per_ohm_m_s": {"a": {"300 K": [0.017, 0.17, 1.7, 14], "600 K": [0.012, 0.12, 1.2, 9.8], "900 K": [0.0078, 0.078, 0.77, 6.6]}, "c": {"300 K": [null, null, null, 0.47], "600 K": [0.00076, 0.0077, 0.079, 0.99], "900 K": [0.0012, 0.012, 0.12, 1.3]}}, "fermi_level_below_the_valence_band_top_eV": {"300 K": [-0.15, -0.09, -0.03, 0.06], "600 K": [-0.35, -0.23, -0.11, 0.03], "900 K": [-0.58, -0.4, -0.22, -0.03]}, "conductivity_mass_in_electron_masses": {"300 K": [2.5, 2.5, 2.5, 2.9], "600 K": [3.4, 3.4, 3.5, 4.1], "900 K": [5.0, 5.0, 5.1, 5.8]}, "seebeck_mass_in_electron_masses": {"300 K": [4.1, 4.1, 4.0, 3.4], "600 K": [3.4, 3.4, 3.3, 3.0], "900 K": [3.1, 3.1, 3.0, 2.8]}, "highest_power_factor_over_relaxation_time_1e10_W_per_m_K2_s": {"300 K": 12, "600 K": 16, "900 K": 17}, "doping_at_that_power_factor_per_cm3": {"300 K": 4e+20, "600 K": 6e+20, "900 K": 9e+20}, "seebeck_coefficient_at_that_power_factor_microvolt_per_K": {"300 K": 171, "600 K": 187, "900 K": 193}, "gap_of_these_bands_eV": 4.3}, "structure": {"cell": {"a": 4.967, "c": 28.367}, "sites": [["K", "3a", 0, 0, 0], ["Zn", "6c", 0, 0, 0.1917], ["B", "3b", 0, 0, 0.5], ["O", "9e", 0.7234, 0, 0.5], ["Br", "6c", 0, 0, 0.2763]], "relaxed_in": "r²SCAN", "starting_structure": "a calculated one from the Open Quantum Materials Database"}, "ground_state": {"method": "r²SCAN", "program": "dft", "energy_above_hull_meV_per_atom": 0, "magnetic_order": "none"}, "notes_on_the_results": {"notes": ["The bands have a gap of 4.30 eV, against a gap of 4.30 eV without spin–orbit coupling.", "Within 0.3 eV of their top, the valence bands have maxima at a point near k = (0.33, 0.33, 0.14) (2 valleys, in one spin–orbit branch), at a point near k = (0.33, 0.33, 0.5) (2 valleys, in one spin–orbit branch), at Γ (one valley, 0.09 eV lower), at the zone-boundary point k = (0, 0, 1.5) (one valley, in one spin–orbit branch, 0.17 eV lower) and further off at other points. Here k is in the reciprocal axes of the conventional cell. Valleys with a barrier of under 15 meV between them count as one. Where the coupling parts the spins, a valley that is named for a point may lie beside it. Where two bands cross, the interpolation can make the crossing look like a valley.", "The sums count the calculated bands' states within 1.2 eV of the band edges, with BoltzTraP2's limit on the Fermi function's argument (fd._FD_XMAX) set to 60. For the second set, our script finds the mean squared velocity at each energy in bins of 0.005 meV, on up to eight randomly shifted k-meshes.", "BoltzTraP2 interpolated the bands from 426 k-points that symmetry leaves distinct, and misses further points near the edges by about 1 meV. The crystal's lattice planes lie up to 9.5 Å apart, so each k-point near a band edge was put on a line of 16 across the zone, at right angles to those planes. As a check, the sums were repeated with lines of half as many, and with a Fourier series that is smoother from one line to the next, each time with other random shifts. That changes the given tables of Seebeck coefficients and conductivities by 5% or less, with a coefficient's size taken as at least 86 μV/K and at most 500. Any that it changes by over 5%, or doesn't give, is null, as is an axis's coefficient wherever its conductivity is. So is any mass or power factor that rests on one, or itself changes by over 10%, or whose best doping isn't settled.", "The values without an axis are for grains of all orientations side by side. It can conduct under 5% as well along c as it does at best, so the coefficient there is of little use."]}, "run_times": {"this_property": ["r²SCAN+SOC single point with band energies, 3 runs (9 atoms, 49 k-points): from 10 s (bands at 32 k-points) to 12 s (bands at 12 k-points) on 16 vCPUs, summing to 33 s.", "r²SCAN+SOC single point with band energies, 2 runs (9 atoms, 49 k-points): 2.4 min (bands at 180 k-points) and 4.2 min (bands at 179 k-points) on 4 vCPUs (Intel Xeon).", "BoltzTraP2, band interpolation and Boltzmann transport, 3 runs (9 atoms, 20 bands): from 24 s to 57 s (both of those: 426 irreducible k-points) on 4 vCPUs (AMD EPYC), summing to 1.8 min.", "BoltzTraP2, band interpolation and search for valleys (9 atoms, 20 bands, 73 irreducible k-points): 3 s on 4 vCPUs (AMD EPYC).", "Together these used 43 vCPU-minutes."]}}